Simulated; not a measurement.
{"formula": "YMn2Al10", "space_group": "Cmcm", "property": "orbital make-up of the electronic states", "method": {"name": "r²SCAN, with Löwdin's projections of the states", "program": "our DFT code", "known_error": "In our tests on 61 crystals, our DFT code and VASP agreed within 0.05 eV on a centre and 1 point on a share nine times in ten, but another choice of orbitals often changes a share by 10 to 60% of itself, and typically moves a centre by 0.1 eV, or by 0.3 for an early metal's d and 0.7 for a metal's p."}, "notes": ["Our DFT code projects the states on free atoms' orbitals, made orthogonal by Löwdin's method, and our own script averages over energy, so counts and shares are approximate.", "A shell's centre is the mean energy of the middle 80% of its filled states, over all its element's atoms, and its marks are the means around their 10% and 90% points. Its count includes its share of the bonds, so a formally empty shell has one too.", "Energies are from the Fermi level, and states are counted down to −12 eV, or −17 for Y 4d and Al 3p. A shell may have gaps between its marks, so its centre is a mean and needn't be a level. Weight in a distant band can pull a mark far out, and the centre too.", "Densities of states are of both spins, and are converged to about 5%, except beside narrow peaks and in dips. Those at the Fermi level are averaged over about 0.1 eV, so beside a steep edge they take in its tail.", "The rest of the states lies in shells that aren't named, such as most elements' outer s, or in no orbital, as between the atoms. Most metals' empty p shells aren't projected on, so their neighbours' counts and shares take in part of that weight.", "The d shell of Y is wide enough to take in part of the neighbours' states, so its weight in the filled states and at the Fermi level can be too high.", "The remaining notes are on the crystal's structure and ground state.", "r²SCAN can give a metal moments that are too large, or that the real one lacks, and can choose the wrong order."], "structure": {"cell": {"a": 8.996, "b": 10.251, "c": 9.076}, "sites": [["Y", "4c", 0, 0.1273, 0.25], ["Mn", "8d", 0.25, 0.25, 0], ["Al", "8e", 0.2284, 0, 0], ["Al", "8f", 0, 0.1552, 0.5977], ["Al", "8f", 0, 0.3758, 0.0431], ["Al", "8g", 0.1522, 0.629, 0.25], ["Al", "8g", 0.23, 0.3644, 0.25]], "relaxed_in": "r²SCAN", "starting_structure": "a calculated one from the Alexandria database"}, "values": {"filled_shells": {"Y 4d": {"electrons_per_atom": 2.3, "centre_eV": -2.58, "lower_mark_eV": -6.3, "upper_mark_eV": -0.5}, "Mn 3d": {"electrons_per_atom": 6.0, "centre_eV": -2.17, "lower_mark_eV": -4.1, "upper_mark_eV": -0.6}, "Al 3p": {"electrons_per_atom": 2.2, "centre_eV": -4.0, "lower_mark_eV": -8.2, "upper_mark_eV": -0.9}}, "states_at_the_fermi_level_per_eV_per_atom": 0.37, "mean_states_per_eV_per_atom_in_ranges_from_the_fermi_level": {"−1.5 to 0 eV": 0.47, "−0.3 to 0 eV": 0.37, "0 to 0.3 eV": 0.44, "0 to 1.5 eV": 0.44}, "shares_at_the_fermi_level_percent": {"Al 3p": 39, "Mn 3d": 34, "Y 4d": 10, "the rest": 17}, "states_at_the_fermi_level_per_eV_per_atom_of_its_element": {"Y 4d": 0.5, "Mn 3d": 0.8, "Al 3p": 0.18}}, "ground_state": {"method": "r²SCAN", "program": "our DFT code", "energy_above_hull_meV_per_atom": 0, "magnetic_order": "antiferromagnetic"}, "notes_on_the_results": {"notes": ["Within 1.5 eV of the Fermi level the density of states, per eV and atom and averaged over about 0.1 eV, is highest (0.56) at −0.70 eV. Within 1.5 eV of the Fermi level it is lowest (0.34) at +0.55 eV."]}, "run_times": {"this_property": ["Our DFT code, r²SCAN single point with density of states (52 atoms, 4×4×4 k-mesh, 448-point k-mesh for the density of states, spin-polarised): 8.5 min on 16 vCPUs (AMD EPYC)."]}}